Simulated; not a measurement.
{"formula": "Sr2RhCu3As4", "space_group": "P-4m2", "property": "plasma frequency and Fermi velocity", "method": {"name": "r²SCAN", "program": "The DFT code and BoltzTraP2 26.3.1", "known_error": "In our tests on 28 metals, its plasma frequencies missed the measured ones by 13% in the median and were mostly too high, most of all in the magnets Fe and FeSn, at 1.7 and 2.6 times the measured."}, "notes": ["BoltzTraP2 interpolated the bands from 4807 irreducible k-points. The sums over the Fermi surface are at 300 K, without spin–orbit coupling. The plasma frequency is Drude's, unscreened. All electrons are taken to have one mean free path λ, which isn't calculated. Correlations that make electrons heavier are left out."], "structure": {"cell": {"a": 4.366, "c": 9.809}, "sites": [["Sr", "2g", 0, 0.5, 0.2512], ["Rh", "1a", 0, 0, 0], ["Cu", "1b", 0.5, 0.5, 0], ["Cu", "2g", 0, 0.5, 0.6216], ["As", "1c", 0.5, 0.5, 0.5], ["As", "1d", 0, 0, 0.5], ["As", "2g", 0, 0.5, 0.8738]], "relaxed_in": "r²SCAN", "starting_structure": "a calculated one from the Alexandria database"}, "values": {"plasma_frequency_eV": 3.69, "rms_fermi_velocity_1e5_m_per_s": 5.11, "resistivity_times_mean_free_path_1e-16_ohm_m2": 20.8, "lowest_plasma_frequency_eV": 2.2, "highest_plasma_frequency_eV": 4.24, "resistivity_times_mean_free_path_along_best_axis_1e-16_ohm_m2": 16.4, "resistivity_times_mean_free_path_along_worst_axis_1e-16_ohm_m2": 44.5}, "ground_state": {"method": "r²SCAN", "program": "dft", "energy_above_hull_meV_per_atom": 115, "magnetic_order": "none"}, "notes_on_the_results": {"notes": ["The plasma frequency is 4.24 eV in the ab plane and 2.20 along c, with a root mean square of 3.69. On their own k-mesh, these sums have 0.37 states per eV and atom at the Fermi level.", "The resistivity times λ is 16.4 × 10⁻¹⁶ Ω m² in the ab plane and 44.5 along c, with a harmonic mean of 20.8."]}, "run_times": {"this_property": ["r²SCAN single point with band energies (10 atoms, 256 k-points, bands at 50 k-points): 43 s on 4 vCPUs (Intel Xeon).", "r²SCAN single point with band energies, 14 runs (10 atoms, 256 k-points): from 19 s (bands at 288 k-points) to 2.1 min (bands at 1,202 k-points) on 16 vCPUs, summing to 9.4 min.", "BoltzTraP2, band interpolation and Boltzmann transport, 5 runs (10 atoms, 6 bands): from 5 s (50 irreducible k-points) to 23 s (1,771 irreducible k-points) on 4 vCPUs (AMD EPYC), summing to 47 s.", "BoltzTraP2, band interpolation and Boltzmann transport (10 atoms, 6 bands, 4,807 irreducible k-points): 1.8 min on 32 vCPUs (Intel Xeon).", "Together these used 3.6 vCPU-hours."]}}